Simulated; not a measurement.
{"formula": "Hf3ZrCu2", "space_group": "P4mm", "property": "relaxed structure and formation energy", "method": {"name": "r²SCAN", "program": "dft", "known_error": "On alloys and other crystals with few anions or none in our tests, it missed measured formation enthalpies by 0.05 eV per atom and volumes by 1.5% on average. Its competing phases and elements may have used any of our builds. Put on one zero, their energies agreed within 0.13 meV per atom in nine of ten, but about one magnetic run in fifty ended in another state."}, "notes": ["A learned potential took the relaxation's first steps, and DFT finished it. No distortion of lower symmetry was looked for, except any that an order of spins or orbitals brings, so the crystal may be unstable against one.", "The values with spin–orbit coupling rest on a further run, with no atom moved. All the others leave it out.", "The hull is built from a list of measured and predicted phases of these elements, in the same method. Most of those were relaxed by a learned potential and then loosely by DFT, which in a few left the potential's cell as it was.", "In our tests the cohesive energies of 22 transition metals missed by 0.4 eV per atom on average, and a compound carries its elements' errors in proportion.", "The states at the Fermi level are averaged over about 0.1 eV.", "A label such as Hf1 counts that element's sites, in the structure's order.", "The formation energy is relative to hcp Hf, ω-Zr (lower in r²SCAN than its usual form) and fcc Cu.", "Our list of phases has no other structure of this formula, so none was compared."], "structure": {"cell": {"a": 3.17, "c": 11.177}, "sites": [["Hf", "1a", 0, 0, 0], ["Hf", "1a", 0, 0, 0.3083], ["Hf", "1b", 0.5, 0.5, 0.4952], ["Zr", "1b", 0.5, 0.5, 0.8087], ["Cu", "1a", 0, 0, 0.645], ["Cu", "1b", 0.5, 0.5, 0.1524]], "relaxed_in": "r²SCAN", "before_relaxation": {"source": "a calculated one from the Open Quantum Materials Database", "space_group": "P4mm", "cell": {"a": 3.184, "c": 11.131}, "sites": [["Hf", "1a", 0, 0, 0], ["Hf", "1a", 0, 0, 0.3109], ["Hf", "1b", 0.5, 0.5, 0.497], ["Zr", "1b", 0.5, 0.5, 0.8113], ["Cu", "1a", 0, 0, 0.6508], ["Cu", "1b", 0.5, 0.5, 0.1536]]}}, "values": {"formation_energy_eV_per_atom": -0.148, "energy_above_hull_meV_per_atom": 0, "cohesive_energy_eV_per_atom": 5.58, "band_gap_eV": 0.0, "states_at_fermi_level_per_eV_per_atom": 0.47, "unenhanced_sommerfeld_coefficient_mJ_per_K2_per_mol_of_atoms": 1.1, "density_g_per_cm3": 11.15, "volume_Å3_per_atom": 18.72, "magnetic_order": "none", "formation_energy_with_spin_orbit_eV_per_atom": -0.151, "band_gap_with_spin_orbit_eV": 0.0, "states_at_fermi_level_with_spin_orbit_per_eV_per_atom": 0.45, "dimensions_of_bonding": 3, "is_polar": true, "nearest_neighbours_Å": {"Hf–Cu": 2.8, "Zr–Cu": 2.89}, "neighbours": {"Hf1": "4 Cu at 2.82 Å, 4 Zr at 3.10 Å and 5 Hf (4 at 3.17 and 1 at 3.45 Å)", "Hf2": "4 Cu at 2.84 Å and 9 Hf (4 at 3.06, 4 at 3.17 and 1 at 3.45 Å)", "Hf3": "4 Cu at 2.80 Å, 8 Hf (4 at 3.06 and 4 at 3.17 Å) and 1 Zr at 3.50 Å", "Zr": "4 Cu at 2.89 Å, 5 Hf (4 at 3.10 and 1 at 3.50 Å) and 4 Zr at 3.17 Å", "Cu1": "4 Hf at 2.80 Å, 4 Zr at 2.89 Å and 4 Cu at 3.17 Å [distorted cuboctahedron]", "Cu2": "8 Hf (4 at 2.82 and 4 at 2.84 Å) and 4 Cu at 3.17 Å [distorted cuboctahedron]"}, "lowest_mixture_of_other_formulas": [{"formula": "Hf2Cu", "space_group": "I4/mmm", "share_of_atoms": 0.5, "formation_energy_eV_per_atom": -0.153, "structure_is_from": "the Materials Project"}, {"formula": "HfZrCu", "space_group": "I4mm", "share_of_atoms": 0.5, "formation_energy_eV_per_atom": -0.143, "structure_is_from": "OQMD"}], "energy_above_that_mixture_meV_per_atom": 0}, "notes_on_the_results": {"notes": ["The relaxed crystal is itself among the listed phases, one from OQMD.", "No lower state came from starting with parallel spins."]}, "run_times": {"relaxation_and_ground_state": ["The learned potential PET-MAD, first guess at the structure, which DFT may not use (6 atoms): 11 s on 4 vCPUs (AMD EPYC).", "r²SCAN single point, 5 runs (6 atoms): from 14 s (288 k-points, spin-polarised, light settings) to 31 s (726 k-points) on 4 vCPUs, summing to 1.7 min.", "r²SCAN relaxation (6 atoms, 324 k-points, 5 steps): 19 s on 4 vCPUs (AMD EPYC).", "r²SCAN single point with band energies (6 atoms, 392 k-points, bands at 196 k-points): 41 s on 4 vCPUs (AMD EPYC).", "r²SCAN single point with density of states (6 atoms, 243 k-points, 1,944-point k-mesh for the density of states): 31 s on 4 vCPUs (Intel Xeon).", "r²SCAN+SOC single point with density of states (6 atoms, 243 k-points, 1,944-point k-mesh for the density of states): 32 s on 16 vCPUs (AMD EPYC).", "Together these used 22 vCPU-minutes."]}}